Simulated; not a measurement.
{"formula": "NaInSe2", "space_group": "R-3m", "property": "Seebeck coefficient against doping and temperature", "of": {"carriers": "holes"}, "method": {"name": "Boltzmann equation at a constant relaxation time, on HSE06's bands with spin–orbit coupling, as our own script fitted them to its levels and r²SCAN's", "program": "The DFT code and BoltzTraP2 26.3.1", "known_error": "In our only tests with gaps over 1 eV in r²SCAN, on three oxides and TiCoSb, whose gaps reach 2.2 eV, it fell short of all 14 measured coefficients, typically by a third."}, "notes": ["BoltzTraP2 interpolated the bands from 437 k-points that symmetry leaves distinct, and misses further points near the edges by about 1 meV.", "Each mass is that of one parabolic band with as many holes and the same conductivity or Seebeck coefficient.", "The values without an axis are for grains of all orientations side by side.", "While one sign of carrier conducts, the coefficient depends on how the relaxation time changes with energy, and not on its length. The second set of values has scattering in proportion to the density of states, which in doped crystals missed measurements by more, nearly always falling short, and sometimes had the wrong sign.", "Doping only moves the Fermi level in the static crystal's bands, which is crude at 10²¹ per cm³. Phonon drag and polarons are left out, and whether the crystal can be so doped or so heated isn't calculated.", "The remaining notes are on the crystal's structure and ground state.", "The gap in r²SCAN is typically 20 to 30% too narrow, by our tests."], "caution": "Some of these results are doubtful; see the notes after them.", "structure": {"cell": {"a": 3.997, "c": 20.886}, "sites": [["Na", "3a", 0, 0, 0], ["In", "3b", 0, 0, 0.5], ["Se", "6c", 0, 0, 0.2405]], "relaxed_in": "r²SCAN", "starting_structure": "a measured one from the Crystallography Open Database"}, "values": {"net_doping_per_cm3": [1e+18, 1e+19, 1e+20, 1e+21], "seebeck_coefficient_microvolt_per_K": {"300 K": [660, 463, 273, 97], "600 K": [744, 546, 349, 159], "900 K": [792, 593, 396, 203]}, "seebeck_coefficient_with_scattering_by_density_of_states_microvolt_per_K": {"300 K": [520, 327, 167, 69], "600 K": [669, 471, 280, 115], "900 K": [732, 534, 338, 155]}, "seebeck_coefficient_by_axis_microvolt_per_K": {"a": {"300 K": [661, 464, 274, 98], "600 K": [744, 546, 348, 158], "900 K": [789, 590, 392, 199]}, "c": {"300 K": [649, 452, 261, 84], "600 K": [757, 559, 363, 191], "900 K": [838, 640, 444, 260]}}, "conductivity_over_relaxation_time_1e18_per_ohm_m_s": {"300 K": [0.033, 0.33, 3.3, 31], "600 K": [0.029, 0.29, 2.9, 27], "900 K": [0.026, 0.26, 2.6, 24]}, "conductivity_over_relaxation_time_by_axis_1e18_per_ohm_m_s": {"a": {"300 K": [0.047, 0.47, 4.7, 44], "600 K": [0.042, 0.42, 4.1, 39], "900 K": [0.036, 0.36, 3.6, 34]}, "c": {"300 K": [0.0054, 0.054, 0.53, 4.4], "600 K": [0.0046, 0.046, 0.46, 4.2], "900 K": [0.0046, 0.046, 0.46, 4.6]}}, "undoped_seebeck_coefficient_microvolt_per_K": {"900 K": -515}, "undoped_seebeck_coefficient_with_scattering_by_density_of_states_microvolt_per_K": {"900 K": -982}, "undoped_seebeck_coefficient_by_axis_microvolt_per_K": {"a": {"900 K": -417}, "c": {"900 K": -930}}, "undoped_conductivity_over_relaxation_time_1e18_per_ohm_m_s": {"900 K": 0.00028}, "undoped_conductivity_over_relaxation_time_by_axis_1e18_per_ohm_m_s": {"a": {"900 K": 0.00033}, "c": {"900 K": 0.00016}}, "undoped_carriers_of_each_sign_per_cm3": {"900 K": 2700000000000000.0}, "fermi_level_below_the_valence_band_top_eV": {"300 K": [-0.11, -0.05, 0.01, 0.11], "600 K": [-0.3, -0.18, -0.06, 0.08], "900 K": [-0.52, -0.34, -0.16, 0.04]}, "conductivity_mass_in_electron_masses": {"300 K": [0.85, 0.86, 0.86, 0.91], "600 K": [0.96, 0.96, 0.97, 1.0], "900 K": [1.1, 1.1, 1.1, 1.2]}, "seebeck_mass_in_electron_masses": {"300 K": [3.6, 3.7, 3.8, 3.5], "600 K": [3.5, 3.5, 3.5, 3.3], "900 K": [3.4, 3.4, 3.4, 3.3]}, "highest_power_factor_over_relaxation_time_1e10_W_per_m_K2_s": {"300 K": 35, "600 K": 69, "900 K": 99}, "doping_at_that_power_factor_per_cm3": {"300 K": 4e+20, "600 K": 9e+20, "900 K": 1e+21}, "seebeck_coefficient_at_that_power_factor_microvolt_per_K": {"300 K": 159, "600 K": 168, "900 K": 203}, "gap_of_these_bands_eV": 1.79}, "ground_state": {"method": "r²SCAN", "program": "dft", "energy_above_hull_meV_per_atom": 0, "magnetic_order": "none"}, "notes_on_the_results": {"notes": ["The bands are r²SCAN's, corrected by a fit to HSE06's own levels at 57 k-points. Near the edges the fit misses a point that is left out of it by about 2 meV, on average.", "The bands have a gap of 1.79 eV, against a gap of 1.45 eV in r²SCAN with spin–orbit coupling.", "Within 0.3 eV of their top, the valence bands have maxima at the zone-boundary point k = (0, 0, 1.5) (one valley) and at Γ (one valley, 0.24 eV lower). Here k is in the reciprocal axes of the conventional cell. Valleys with a barrier of under 15 meV between them count as one.", "The undoped values hang on the gap, and the coefficient above all on the assumption that electrons and holes have the same relaxation time. At 900 K they hold only for a perfect crystal, since a real one's defects can outnumber so few carriers. At 900 K the coefficient can be tens of μV/K off, since the sums count no state over 18 kT from the Fermi level. At 300 and 600 K the gap is too wide for the sums to give them.", "The highest power factor is sought among the dopings of 10¹⁷ to 10²¹ per cm³ that give the coefficient the carriers' own sign, and leave the Fermi level within 0.5 eV of the gap. At 900 K it is still rising at one of those limits."]}, "run_times": {"this_property": ["r²SCAN+SOC single point with band energies, 4 runs (4 atoms, 108 k-points): from 7 s (bands at 1 k-point) to 18 s (bands at 50 k-points) on 4 vCPUs (Intel Xeon), summing to 46 s.", "r²SCAN+SOC single point with band energies, 3 runs (4 atoms, 108 k-points): from 12 s (bands at 128 k-points) to 22 s (bands at 173 k-points) on 16 vCPUs (Intel Xeon), summing to 53 s.", "Gaussian-process model of a hybrid's correction to the bands, 3 runs: 2 s each on 4 vCPUs (AMD EPYC), summing to 6 s.", "HSE06+SOC single point with band energies, 2 runs (4 atoms, 81 k-points, light settings): 42 s (bands at 25 k-points) and 49 s (bands at 20 k-points) on 16 vCPUs.", "BoltzTraP2, band interpolation and Boltzmann transport (4 atoms, 6 bands, 437 irreducible k-points): 7 s on 4 vCPUs (AMD EPYC).", "BoltzTraP2, band interpolation and search for valleys (4 atoms, 6 bands, 437 irreducible k-points): 5 s on 4 vCPUs (AMD EPYC).", "Together these used 43 vCPU-minutes."]}}